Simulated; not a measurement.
{"formula": "Sc4RuZn3", "space_group": "P4/mmm", "property": "orbital make-up of the electronic states", "method": {"name": "r²SCAN, with Löwdin's projections of the states", "program": "our DFT code", "known_error": "In our tests on 61 crystals, our DFT code and VASP agreed within 0.05 eV on a centre and 1 point on a share nine times in ten, but another choice of orbitals often changes a share by 10 to 60% of itself, and typically moves a centre by 0.1 eV, or by 0.3 for an early metal's d and 0.7 for a metal's p."}, "notes": ["Our DFT code projects the states on free atoms' orbitals, made orthogonal by Löwdin's method, and our own script averages over energy, so counts and shares are approximate.", "A shell's centre is the mean energy of the middle 80% of its filled states, over all its element's atoms, and its marks are the means around their 10% and 90% points. Its count includes its share of the bonds, so a formally empty shell has one too.", "In our tests against measurement (in arXiv:1505.05245 and arXiv:2007.11150), r²SCAN put the d states of Zn and Cd 1.6 to 3.2 eV too high.", "Energies are from the Fermi level, and states are counted down to −12 eV, or −17 for Sc 3d and Zn 3d. A shell may have gaps between its marks, so its centre is a mean and needn't be a level. Weight in a distant band can pull a mark far out, and the centre too.", "Densities of states are of both spins, and are converged to about 5%, except beside narrow peaks and in dips. Those at the Fermi level are averaged over about 0.1 eV, so beside a steep edge they take in its tail.", "The rest of the states lies in shells that aren't named, such as most elements' outer s, or in no orbital, as between the atoms. Most metals' empty p shells aren't projected on, so their neighbours' counts and shares take in part of that weight.", "The d shell of Sc is wide enough to take in part of the neighbours' states, so its weight in the filled states and at the Fermi level can be too high."], "values": {"filled_shells": {"Sc 3d": {"electrons_per_atom": 2.0, "centre_eV": -1.67, "lower_mark_eV": -4.3, "upper_mark_eV": -0.3}, "Ru 4d": {"electrons_per_atom": 7.6, "centre_eV": -2.02, "lower_mark_eV": -3.1, "upper_mark_eV": -1.1}, "Zn 3d": {"electrons_per_atom": 9.9, "centre_eV": -7.22, "lower_mark_eV": -7.4, "upper_mark_eV": -7.1}}, "states_at_the_fermi_level_per_eV_per_atom": 0.61, "mean_states_per_eV_per_atom_in_ranges_from_the_fermi_level": {"−1.5 to 0 eV": 0.73, "−0.3 to 0 eV": 0.66, "0 to 0.3 eV": 0.64, "0 to 1.5 eV": 0.63}, "shares_at_the_fermi_level_percent": {"Sc 3d": 68, "Ru 4d": 4, "Zn 3d": 1, "the rest": 27}, "states_at_the_fermi_level_per_eV_per_atom_of_its_element": {"Sc 3d": 0.83, "Ru 4d": 0.2, "Zn 3d": 0.017}}, "structure": {"cell": {"a": 3.294, "c": 13.246}, "sites": [["Sc", "2g", 0, 0, 0.1137], ["Sc", "2g", 0, 0, 0.3722], ["Ru", "1c", 0.5, 0.5, 0], ["Zn", "1d", 0.5, 0.5, 0.5], ["Zn", "2h", 0.5, 0.5, 0.2447]], "relaxed_in": "r²SCAN", "starting_structure": "a calculated one from the Alexandria database"}, "ground_state": {"method": "r²SCAN", "program": "our DFT code", "energy_above_hull_meV_per_atom": 2, "magnetic_order": "none"}, "notes_on_the_results": {"notes": ["Within 1.5 eV of the Fermi level the density of states, per eV and atom and averaged over about 0.1 eV, is highest (1.05) at +1.40 eV. Within 1.5 eV of the Fermi level it is lowest (0.38) at +0.60 eV."]}, "run_times": {"this_property": ["Our DFT code, r²SCAN single point with density of states (8 atoms, 363 k-points, 2,000-point k-mesh for the density of states): 12 s on 16 vCPUs (AMD EPYC)."]}}